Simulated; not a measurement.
{"series": "Capture at the (+1/0) level of defects on a site of F in fluorite CaF₂", "what_changes": "the atom that is put in", "about": "These values are gathered from the members' own records, and the series may have further members that aren't given here. A pair of members is compared in the methods that have both. The methods disagree on it if two put it in opposite orders, each by more than any stated margin, and it's otherwise too close to tell if one is within that margin. Signs are counted likewise. A percentage is null where the mean size is within the margin. Agreement between methods doesn't show that they're right.", "quantities": [{"quantity": "the level above the valence band, in eV", "methods_and_checks": ["DFT, in supercells of 120 to 224 sites, with the screened hybrid HSE06, r²SCAN with 1/ε∞ of exact exchange (DD-r²SCAN), the middle-range hybrid HISS and plain r²SCAN. Each has its own band edges and its own curves, along the line between the two charges' minima. A small v is a vacancy. HSE06's levels passed their lab check, missing 55 measured ones, mostly in Si, Ge and GaN, by 0.13 eV on average (10% of the gap), while HISS's and r²SCAN's failed it. HSE06's differences within a host missed by 0.14 eV, nearly their own mean size, its only three in oxides were about 0.4 eV too shallow, and no gate oxide or silicon nitride was checked."], "members": [{"member": "v_F", "HSE06": 7.66, "DD-r²SCAN": 9.92, "HISS": 8.58, "r²SCAN": 6.47}, {"member": "O_F", "note": "Its own record has further notes.", "HSE06": 2.19, "DD-r²SCAN": 3.96, "HISS": 2.75, "r²SCAN": 0.96}], "agreement": {"margin": 0.03, "all methods": {"on_each_member's_sign": {"agree": 2, "disagree": 0}, "on_each_pair's_order": {"agree": 1, "disagree": 0}}, "DD-r²SCAN against HSE06": {"on_each_member's_sign": {"agree": 2, "disagree": 0}, "on_each_pair's_order": {"agree": 1, "disagree": 0}, "mean_difference": 2.01, "mean_absolute_difference_as_percent_of_the_mean_size": 40.9, "mean_absolute_difference_in_changes_between_members_as_percent_of_their_mean_size": 9.0}, "HISS against HSE06": {"on_each_member's_sign": {"agree": 2, "disagree": 0}, "on_each_pair's_order": {"agree": 1, "disagree": 0}, "mean_difference": 0.74, "mean_absolute_difference_as_percent_of_the_mean_size": 15.0, "mean_absolute_difference_in_changes_between_members_as_percent_of_their_mean_size": 6.6}, "r²SCAN against HSE06": {"on_each_member's_sign": {"agree": 2, "disagree": 0}, "on_each_pair's_order": {"agree": 1, "disagree": 0}, "mean_difference": -1.21, "mean_absolute_difference_as_percent_of_the_mean_size": 24.6, "mean_absolute_difference_in_changes_between_members_as_percent_of_their_mean_size": 0.7}}}, {"quantity": "the mean of the two charges' relaxation energies, in eV", "methods_and_checks": ["DFT, in supercells of 120 to 224 sites, with the screened hybrid HSE06, r²SCAN with 1/ε∞ of exact exchange (DD-r²SCAN), the middle-range hybrid HISS and plain r²SCAN. Each has its own band edges and its own curves, along the line between the two charges' minima. A small v is a vacancy. These missed their lab check: 20 in HSE06, mostly in GaN, were too large by 0.17 eV on average (53% of their mean), as an offset and not a factor, though changes within a host were good to 28%."], "members": [{"member": "v_F", "note": "HSE06's and r²SCAN's rest on an extended curve.", "HSE06": 1.96, "DD-r²SCAN": 2.06, "HISS": 2.01, "r²SCAN": 1.86}, {"member": "O_F", "note": "Its own record has further notes. In r²SCAN the relaxation energy of O_F(+1) is from a calculated point that the curves leave out, where the carrier has partly spread.", "HSE06": 4.49, "DD-r²SCAN": 5.22, "HISS": 4.99}]}]}